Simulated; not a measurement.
{"formula": "HfTiFe2Ir2Al2", "space_group": "P-4m2", "property": "magnetic ground state among collinear orders", "method": {"name": "r²SCAN", "program": "dft", "known_error": "On insulators without a U in our tests, it told rightly whether a magnet has a net moment or is an antiferromagnet in 124 of 135, missed measured ordered moments by 0.4 μB on average, and gave an order to 9 of 22 that really have none. Its competing phases and elements may have used any of our builds. Put on one zero, their energies agreed within 0.13 meV per atom in nine of ten, but about one magnetic run in fifty ended in another state."}, "notes": ["The values leave out spin–orbit coupling.", "r²SCAN puts the magnetic metals Cr, Fe and Co too low in energy beside many of their compounds, so one that has been made can seem unstable, most of all where that element is among its competing phases.", "In an intermetallic compound, boride, carbide or silicide of a transition metal, the gap in r²SCAN can be too wide as well as too narrow."], "structure": {"cell": {"a": 4.273, "c": 6.06}, "sites": [["Hf", "1a", 0, 0, 0], ["Ti", "1c", 0.5, 0.5, 0.5], ["Fe", "2g", 0, 0.5, 0.2591], ["Ir", "2g", 0, 0.5, 0.741], ["Al", "1b", 0.5, 0.5, 0], ["Al", "1d", 0, 0, 0.5]], "relaxed_in": "r²SCAN", "starting_structure": "a calculated one from the Open Quantum Materials Database"}, "values": {"magnetic_order": "none", "kind_of_order_is_decided_in_this_method": true, "net_moment_μB_per_formula_unit": 0.0}, "ground_state": {"method": "r²SCAN", "program": "dft", "energy_above_hull_meV_per_atom": 33}, "notes_on_the_results": {"notes": ["No moments survive from a start with parallel spins."]}}